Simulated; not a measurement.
{"material": "amorphous B₀.₆Si₀.₄O₁.₀₃N₀.₄₄ on 4H-SiC", "family": "amorphous insulators on GaN and silicon carbide", "design": {"channel": "4H-SiC", "host": "B", "guest": "Si", "share": 0.4, "nitrogen": 0.3}, "what": "one cell of amorphous B₀.₆Si₀.₄O₁.₀₃N₀.₄₄", "formula": "B31N23O54Si21", "method": "Quenched from the melt with the learned potential PET-MAD, which also gave the vibrations, and relaxed with its cell in r²SCAN (our DFT code). The gap with vibrations is from one snapshot, so its difference from the gap at rest is noisy. A gap is at Γ. It passes over one filled level for every 20 anions, and up to as many empty ones that are spread over fewer than ten atoms. The optical permittivity is from r²SCAN in VASP.", "check_against_measurements": {"summary": "Barriers for holes were compared with 18 photoemission values from three groups, mostly of simple oxides on GaN. A change of insulator within one group's values was 0.63 eV off, against 1.03 eV for predicting no change, but among the metal oxides alone it was hardly better than predicting no change. Barriers for electrons failed the same check (1.6 eV off, no better than no change), and oxynitrides, the interface's own dipole and the other properties are unchecked.", "properties": {"barrier for holes": {"bar": "missed, with an error in a change of 0.63 eV, where 0.5 was allowed and predicting no change gives 1.03", "least_change_taken_as_resolved": "0.65 eV"}}, "failed": {"barrier for electrons": "an error in a change of 1.63 eV, against a bar of 0.50 and 1.60 for predicting no change"}}, "known_limit": "Against 12 measured cases on GaN and SiC, ten of this method's conduction edges were within about 0.8 eV, as often high as low. MgO's was about 3 eV too low, and that of an oxide of Al and Ti 1.5 eV too high. So a change in the barrier for electrons between insulators was no better than predicting none.", "caveats": ["By our own rule, a cell is partly crystallised if its cations' strongest Bragg peak is over half a perfect crystal's. Glassy ones have 0.15 to 0.4 of it, and some lie between.", "The hybrid's gaps of these glasses can miss those of real films by about 2 eV either way. Silica's is 9.9 eV against a measured 8.9 (Afanas'ev and Stesmans, 2000), and MgO's barriers on GaN are 2.3 eV for holes and 0.1 for electrons, against a measured 1.2 and 2.8 (Supardan and colleagues, 2019)."], "quench_ps": 13.8, "partly_crystallised": false, "density_g_cm3": 1.927, "optical_permittivity_zz": 2.365, "gap_ev": {"r2scan": 4.83, "hse06": 5.709, "dielectric_dependent_pbe0": 7.971, "dielectric_dependent_pbe0_with_vibrations": 7.684}, "cations": {"B": {"anions_around": 2.871, "median_bond_angstrom": 1.377}, "Si": {"anions_around": 4.0, "median_bond_angstrom": 1.638}}, "largest_force_left_ev_angstrom": 0.046, "structure_from_learned_potential": {"lattice_angstrom": [[12.133, 0.0, 0.0], [0.0, 12.133, 0.0], [0.0, 0.0, 12.133]], "sites_fractional": [["N", 0.5119, 0.0528, 0.2371], ["B", 0.8646, 0.4471, 0.4121], ["Si", 0.379, 0.9055, 0.5277], ["O", 0.1195, 0.531, 0.472], ["O", 0.7248, 0.1878, 0.9924], ["B", 0.7636, 0.5166, 0.5826], ["B", 0.7729, 0.158, 0.5536], ["B", 0.313, 0.2384, 0.0782], ["N", 0.2453, 0.1854, 0.1607], ["O", 0.2496, 0.8585, 0.5493], ["O", 0.1845, 0.8554, 0.7358], ["B", 0.0522, 0.4429, 0.4533], ["O", 0.3427, 0.3473, 0.0807], ["O", 0.565, 0.0754, 0.9599], ["O", 0.6708, 0.8755, 0.0633], ["N", 0.4695, 0.7536, 0.0578], ["N", 0.1532, 0.6971, 0.6153], ["Si", 0.1654, 0.8464, 0.0861], ["Si", 0.2713, 0.4393, 0.014], ["N", 0.5063, 0.6049, 0.4148], ["B", 0.6212, 0.5721, 0.4307], ["N", 0.6552, 0.5437, 0.5442], ["N", 0.3976, 0.9556, 0.4071], ["O", 0.9705, 0.4517, 0.3749], ["O", 0.1282, 0.8343, 0.212], ["B", 0.728, 0.0171, 0.3994], ["O", 0.057, 0.825, 0.0078], ["O", 0.1073, 0.7396, 0.4035], ["O", 0.5633, 0.2071, 0.1012], ["Si", 0.5024, 0.7204, 0.1941], ["O", 0.3911, 0.9917, 0.6299], ["O", 0.5669, 0.874, 0.8799], ["O", 0.0344, 0.1217, 0.4742], ["B", 0.0324, 0.1707, 0.9278], ["O", 0.3739, 0.3846, 0.718], ["N", 0.0086, 0.6386, 0.7666], ["Si", 0.9824, 0.2275, 0.5368], ["N", 0.1456, 0.0633, 0.7411], ["O", 0.8508, 0.2299, 0.5089], ["B", 0.6187, 0.1589, 0.0136], ["B", 0.1894, 0.2604, 0.2318], ["O", 0.9928, 0.6472, 0.1252], ["Si", 0.3821, 0.5828, 0.3428], ["B", 0.6542, 0.8366, 0.3106], ["O", 0.7896, 0.5135, 0.6949], ["O", 0.271, 0.3643, 0.5033], ["N", 0.0793, 0.3054, 0.2014], ["B", 0.5337, 0.1324, 0.1751], ["B", 0.8059, 0.1486, 0.2849], ["B", 0.0809, 0.6638, 0.6921], ["O", 0.3408, 0.4547, 0.3372], ["B", 0.4417, 0.3217, 0.6507], ["Si", 0.0647, 0.8399, 0.3275], ["B", 0.9468, 0.6622, 0.8511], ["O", 0.849, 0.492, 0.5143], ["B", 0.1698, 0.9629, 0.7397], ["O", 0.1465, 0.4433, 0.066], ["O", 0.6071, 0.5038, 0.7618], ["Si", 0.4457, 0.0919, 0.6949], ["O", 0.0774, 0.9593, 0.3828], ["O", 0.9895, 0.2045, 0.6673], ["N", 0.8872, 0.2313, 0.2536], ["N", 0.6513, 0.9346, 0.3769], ["Si", 0.554, 0.5048, 0.6367], ["O", 0.9222, 0.1569, 0.9107], ["B", 0.1801, 0.3236, 0.5588], ["O", 0.8117, 0.0441, 0.3215], ["B", 0.8495, 0.8087, 0.241], ["B", 0.9218, 0.5579, 0.1297], ["N", 0.5779, 0.0595, 0.7298], ["Si", 0.606, 0.9999, 0.8553], ["B", 0.2834, 0.373, 0.3899], ["O", 0.7231, 0.0768, 0.4955], ["O", 0.5227, 0.3798, 0.5987], ["Si", 0.5848, 0.7981, 0.9902], ["O", 0.7873, 0.3926, 0.352], ["N", 0.0684, 0.3406, 0.5118], ["O", 0.0542, 0.1261, 0.2792], ["O", 0.4527, 0.5911, 0.6325], ["N", 0.7421, 0.0389, 0.8259], ["O", 0.822, 0.9972, 0.0253], ["N", 0.7445, 0.7661, 0.2754], ["O", 0.2363, 0.2926, 0.3281], ["N", 0.7996, 0.5819, 0.1213], ["O", 0.9611, 0.4538, 0.134], ["Si", 0.7653, 0.6134, 0.9832], ["B", 0.0034, 0.2249, 0.2449], ["N", 0.8625, 0.832, 0.1231], ["Si", 0.1744, 0.6521, 0.4764], ["Si", 0.1066, 0.1934, 0.7308], ["Si", 0.8077, 0.0961, 0.9352], ["O", 0.5964, 0.6264, 0.1759], ["O", 0.7008, 0.5718, 0.3498], ["O", 0.0824, 0.1173, 0.0127], ["Si", 0.9536, 0.7553, 0.0531], ["Si", 0.5077, 0.9516, 0.3311], ["O", 0.1931, 0.2663, 0.6554], ["O", 0.7591, 0.5179, 0.889], ["O", 0.4193, 0.2734, 0.8662], ["O", 0.3312, 0.5576, 0.0203], ["O", 0.0907, 0.2376, 0.8569], ["O", 0.4495, 0.7919, 0.56], ["O", 0.3797, 0.0894, 0.813], ["O", 0.22, 0.9649, 0.0675], ["O", 0.7137, 0.2181, 0.2952], ["B", 0.7173, 0.5117, 0.7824], ["B", 0.0536, 0.0688, 0.3771], ["O", 0.661, 0.6909, 0.9603], ["N", 0.3131, 0.1606, 0.9876], ["Si", 0.7156, 0.6338, 0.2307], ["N", 0.3099, 0.6447, 0.4508], ["B", 0.2004, 0.8081, 0.6322], ["O", 0.934, 0.8159, 0.3126], ["B", 0.7804, 0.9029, 0.0688], ["B", 0.6925, 0.0935, 0.7291], ["Si", 0.2079, 0.0961, 0.056], ["B", 0.3539, 0.3564, 0.8241], ["N", 0.5423, 0.8206, 0.2754], ["N", 0.3804, 0.6513, 0.2193], ["O", 0.4351, 0.2108, 0.6357], ["O", 0.7472, 0.1663, 0.6628], ["O", 0.246, 0.7486, 0.0518], ["B", 0.3719, 0.1714, 0.8885], ["N", 0.8876, 0.6885, 0.9403], ["Si", 0.3508, 0.674, 0.0803], ["O", 0.2733, 0.409, 0.8832], ["B", 0.7966, 0.2981, 0.2959], ["B", 0.0642, 0.4024, 0.1339], ["Si", 0.4313, 0.6663, 0.5229]]}, "structure_after_r2scan": {"lattice_angstrom": [[12.373, -0.113, 0.139], [-0.113, 12.031, 0.041], [0.139, 0.041, 12.224]], "sites_fractional": [["N", 0.5261, 0.0466, 0.2412], ["B", 0.8595, 0.4475, 0.4132], ["Si", 0.3864, 0.9037, 0.5361], ["O", 0.1142, 0.534, 0.4628], ["O", 0.7327, 0.1803, 0.003], ["B", 0.7549, 0.5194, 0.5795], ["B", 0.7774, 0.1556, 0.5552], ["B", 0.3065, 0.241, 0.0797], ["N", 0.2364, 0.1847, 0.159], ["O", 0.2549, 0.8629, 0.5449], ["O", 0.1732, 0.8603, 0.7249], ["B", 0.0477, 0.4435, 0.4494], ["O", 0.3378, 0.3508, 0.0857], ["O", 0.5682, 0.0808, 0.9637], ["O", 0.6782, 0.8751, 0.0669], ["N", 0.4763, 0.7574, 0.063], ["N", 0.1469, 0.703, 0.6051], ["Si", 0.1647, 0.8455, 0.0798], ["Si", 0.2721, 0.4438, 0.0178], ["N", 0.5009, 0.5996, 0.4179], ["B", 0.6138, 0.5682, 0.4305], ["N", 0.6481, 0.5436, 0.5432], ["N", 0.4214, 0.962, 0.4225], ["O", 0.9645, 0.4501, 0.3773], ["O", 0.1223, 0.8398, 0.204], ["B", 0.7406, 0.0108, 0.4046], ["O", 0.0632, 0.8107, 0.0021], ["O", 0.1152, 0.7414, 0.3924], ["O", 0.5722, 0.2082, 0.1085], ["Si", 0.5073, 0.7212, 0.1975], ["O", 0.3942, 0.9814, 0.6448], ["O", 0.5737, 0.8765, 0.8857], ["O", 0.0324, 0.119, 0.4732], ["B", 0.0303, 0.1774, 0.9237], ["O", 0.3669, 0.3784, 0.7189], ["N", 0.0029, 0.6492, 0.7605], ["Si", 0.9832, 0.2256, 0.5358], ["N", 0.1516, 0.0716, 0.742], ["O", 0.8548, 0.2287, 0.5093], ["B", 0.626, 0.1575, 0.0213], ["B", 0.1836, 0.2612, 0.2301], ["O", 0.9859, 0.6428, 0.1272], ["Si", 0.3818, 0.5828, 0.3437], ["B", 0.663, 0.8309, 0.3121], ["O", 0.78, 0.5167, 0.6905], ["O", 0.2657, 0.3678, 0.4961], ["N", 0.0776, 0.3086, 0.2017], ["B", 0.5455, 0.1316, 0.1832], ["B", 0.8114, 0.1462, 0.2898], ["B", 0.0733, 0.6707, 0.6828], ["O", 0.339, 0.455, 0.33], ["B", 0.4379, 0.3156, 0.6562], ["Si", 0.0625, 0.8388, 0.3213], ["B", 0.9437, 0.6653, 0.848], ["O", 0.8402, 0.4978, 0.511], ["B", 0.167, 0.9689, 0.7339], ["O", 0.1466, 0.4468, 0.0653], ["O", 0.6013, 0.509, 0.7623], ["Si", 0.4475, 0.0868, 0.7029], ["O", 0.0723, 0.9581, 0.3783], ["O", 0.9909, 0.2001, 0.665], ["N", 0.8873, 0.2334, 0.2546], ["N", 0.6642, 0.9287, 0.3787], ["Si", 0.5497, 0.5031, 0.6391], ["O", 0.9225, 0.1604, 0.9071], ["B", 0.1755, 0.3285, 0.5533], ["O", 0.8236, 0.0422, 0.328], ["B", 0.8529, 0.8023, 0.2379], ["B", 0.9166, 0.5512, 0.1267], ["N", 0.5787, 0.0622, 0.7343], ["Si", 0.6075, 0.005, 0.8594], ["B", 0.2788, 0.3741, 0.3836], ["O", 0.7348, 0.0664, 0.5024], ["O", 0.5223, 0.374, 0.6087], ["Si", 0.5921, 0.8, 0.9948], ["O", 0.7847, 0.3905, 0.3545], ["N", 0.0663, 0.3418, 0.5081], ["O", 0.0485, 0.1276, 0.2789], ["O", 0.446, 0.5823, 0.6333], ["N", 0.7405, 0.0462, 0.8259], ["O", 0.8311, 0.9884, 0.0125], ["N", 0.7484, 0.7592, 0.2721], ["O", 0.2308, 0.2944, 0.3233], ["N", 0.7963, 0.5744, 0.1182], ["O", 0.9593, 0.4485, 0.1276], ["Si", 0.7645, 0.6111, 0.9814], ["B", 0.0012, 0.2278, 0.2459], ["N", 0.8674, 0.8297, 0.1213], ["Si", 0.1734, 0.6539, 0.4705], ["Si", 0.1053, 0.199, 0.7276], ["Si", 0.8111, 0.095, 0.9334], ["O", 0.5962, 0.6252, 0.1746], ["O", 0.6901, 0.5657, 0.347], ["O", 0.0792, 0.127, 0.0088], ["Si", 0.955, 0.7502, 0.0511], ["Si", 0.5239, 0.9485, 0.3394], ["O", 0.1873, 0.276, 0.6514], ["O", 0.7523, 0.5197, 0.8842], ["O", 0.4216, 0.277, 0.8679], ["O", 0.3323, 0.5631, 0.0263], ["O", 0.0872, 0.2458, 0.8512], ["O", 0.4441, 0.784, 0.5666], ["O", 0.3864, 0.0869, 0.8234], ["O", 0.2096, 0.9681, 0.053], ["O", 0.7183, 0.2101, 0.3032], ["B", 0.7099, 0.5155, 0.7796], ["B", 0.0487, 0.0684, 0.3751], ["O", 0.6653, 0.6928, 0.9624], ["N", 0.3082, 0.1664, 0.987], ["Si", 0.7128, 0.6271, 0.2285], ["N", 0.308, 0.6415, 0.4517], ["B", 0.1964, 0.8134, 0.623], ["O", 0.9352, 0.8079, 0.3091], ["B", 0.7876, 0.8984, 0.0659], ["B", 0.6913, 0.0984, 0.73], ["Si", 0.2006, 0.1008, 0.0506], ["B", 0.3545, 0.3578, 0.8275], ["N", 0.5511, 0.8164, 0.2825], ["N", 0.384, 0.6559, 0.2229], ["O", 0.4296, 0.204, 0.6409], ["O", 0.7447, 0.1714, 0.6609], ["O", 0.2554, 0.7559, 0.058], ["B", 0.3738, 0.174, 0.8922], ["N", 0.8875, 0.6852, 0.9411], ["Si", 0.3563, 0.6799, 0.0858], ["O", 0.2787, 0.4129, 0.8885], ["B", 0.7971, 0.2956, 0.2992], ["B", 0.063, 0.4034, 0.1315], ["Si", 0.4255, 0.659, 0.5255]]}, "run_times": ["r²SCAN and HSE06 on the channel's crystal in our DFT code (8 atoms): 8 s on 16 vCPUs (Intel Xeon).", "melt, quench and vibrations of the glass with PET-MAD, 6 runs (129 atoms): 2,618 to 5,615 s each on 4 vCPUs (AMD EPYC).", "r²SCAN relaxation of the glass in our DFT code, 6 runs (129 atoms): 189 to 441 s each on 16 vCPUs (AMD EPYC, Intel Xeon).", "levels of the glass in our DFT code, once with HSE06 and twice with dielectric-dependent PBE0, 6 runs (129 atoms): 208 to 407 s each on 16 vCPUs (AMD EPYC).", "melt and quench of the insulator on the channel with PET-MAD, 10 runs (302 atoms): 709 to 1,896 s each on 16 vCPUs (AMD EPYC, Intel Xeon).", "r²SCAN relaxation of the stack in our DFT code, 10 runs (398 atoms): 198 to 577 s each on 16 vCPUs (AMD EPYC, Intel Xeon)."]}